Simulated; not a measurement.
{"property": "adsorption energy", "adsorbate": "borazine", "adsorbate_name": "borazine", "adsorbate_formula": "H6B3N3", "surface": "bare Cu(111)", "series": ["Adsorption of borazine on the metals, nitrides and oxides that meet in selective deposition, changing the surface"], "definition": "The energy of the slab with one adsorbate, less those of the relaxed clean slab and the free adsorbate, so that a negative one means binding. It has no zero-point, thermal or spin–orbit term.", "method": "Plane-wave PAW DFT, with a dipole correction and Gaussian smearing of 0.2 eV, extrapolated to none. r²SCAN+rVV10 relaxed the slabs at a cutoff of 570 eV with a shifted 2×2 mesh, and their energies are single points with a shifted 4×4 mesh. rev-vdW-DF2 and vdW-DF2 each relaxed the lowest structure and its references again, with no search of its own (so a looser form may be lower in it) and with the slab scaled to its own lattice, at 510 eV (570 for vdW-DF2). The free adsorbate is in a box, at Γ with 0.01 eV of smearing, relaxed from a conformer that the learned potential OrbMol chose. The DFT code's cutoffs are the middle of a smooth edge, and its single points have its search for lower electronic states. The slab's runs have no spin.", "slab": "The slab was cut from the bulk crystal, with 4 atomic layers. The lowest 2 are held at the bulk's places. Its cell has 64 Cu, and one adsorbate on one side, which is 1.14 per nm².", "search": "The learned potential PET-MAD with D3 and another learned potential proposed poses from 240 starts and 48 further moves. DFT took a few steps in 10 trials, and went on to relax 3. The search was for the whole molecule, and didn't look for its reactions, whose products may lie much lower. Starts were put in contact, so a barrier may lie between the gas and a structure here.", "known_errors": "Against 16 measured energies of NH₃ and small organic molecules on Cu, Ag, Au and Pt, r²SCAN+rVV10 failed our check. It missed them by 0.22 eV on average (31% of their mean), always binding too strongly, and changes between like cases by 0.22 eV (42%). The other methods' errors in the energies were 11% in rev-vdW-DF2, 34% in vdW-DF2 and 55% in RPBE (4 cases). None of those adsorbates had B. Against the RPA on its own structures, on Cu, Ru, Mo and TiN, r²SCAN+rVV10 bound molecules more strongly by 0.42 eV on average (44%, in 38 cases), and atoms and radicals by 0.45 eV (12%, in 17). rev-vdW-DF2 did so by 21% and 13%. In 70 random cases, two searches that were at least as thorough as this one differed by over 0.05 eV in five (by up to 1.2 eV, or about 50%), and in a sixth only one of them found a minimum with the molecule whole. So a lower structure is missed in a few per cent or more. In 25 cases, 1.3 to 2 times the area moved the energy by 0.02 eV on average (1%), and 0.19 at most. On ten metallic faces two more held layers moved CO's and O's energies by 0.06 eV on average (2%), and by 0.13 at most.", "adsorption_energy_eV": {"r²SCAN+rVV10": -1.0, "rev-vdW-DF2": -0.64, "vdW-DF2": -0.44}, "agreement": "The 3 functionals agree on the sign. They span 0.56 eV, or 56% of r²SCAN+rVV10's value.", "log10_of_the_desorption_rate_per_s": {"about": "Only an estimate, which takes the binding energy for the barrier. Its prefactor of 1e16 per second is assumed, and could be off by two or three powers of ten. Each 0.1 eV of error in the energy is about another, and r²SCAN+rVV10 mostly binds too strongly, so the true rate is probably higher, and may lie outside the range. A reaction may come first.", "150 °C": {"r²SCAN+rVV10": 4, "range_over_the_functionals": [4, 11]}, "300 °C": {"r²SCAN+rVV10": 7, "range_over_the_functionals": [7, 12]}}, "in_r²SCAN+rVV10": {"geometry": {"about": "A bond here is a distance within 0.4 Å of the sum of two covalent radii, or 0.3 Å with H.", "binding": "3 of its N are each bonded to 1 Cu of the surface.", "bonds_to_the_surface": {"adsorbate N (which had bonds to 2 B and 1 H) to surface Cu": {"ang": [2.19, 2.19, 2.21], "bond_index_ICOBI": [0.08, 0.08, 0.08]}}, "height_of_its_lowest_B_over_the_outermost_Cu_ang": 2.19, "its_most_changed_bonds_free_and_adsorbed_ang": {"B–N": [[1.426, 1.452], [1.426, 1.452], [1.426, 1.451], [1.426, 1.451]]}, "largest_move_in_the_slab_but_for_H_ang": {"Cu": 0.07}, "shortest_distance_to_its_periodic_images_ang": 5.45}, "parts_of_the_energy_eV": {"straining_the_slab": 0.09, "straining_the_adsorbate": 0.21, "between_its_periodic_images_without_the_slab": 0.0, "joining_the_two_in_those_shapes": -1.3}, "rVV10's_term_within_the_whole_eV": -0.62, "bader_charges_e": {"net_on_the_adsorbate's_atoms": -0.12, "at_its_closest_bonds_before_and_after": {"adsorbate N (which had bonds to 2 B and 1 H)": [-1.9, -1.9], "surface Cu": [-0.03, 0.09]}}, "dipole_of_the_free_adsorbate_debye": 0.0, "work_function_clean_and_covered_eV": [4.93, 3.78], "d_band_centre_of_the_clean_site_from_the_fermi_level_eV": {"Cu": -2.6}, "structure": {"about": "In Å, from the slab's nearest atom, with z along the outward normal.", "cell_ang": [[10.07, 0.0, 0.0], [-5.035, 8.721, 0.0], [0.0, 0.0, 27.0]], "adsorbate": ["B -1.28 -0.76 2.14", "N 0.00 -0.08 2.19", "B 1.28 -0.76 2.17", "N 1.23 -2.21 2.21", "B 0.00 -2.98 2.17", "N -1.23 -2.21 2.19", "H -2.32 -0.17 2.29", "H 0.00 0.92 2.31", "H 2.31 -0.17 2.33", "H 2.10 -2.72 2.33", "H -0.01 -4.17 2.33", "H -2.11 -2.72 2.31"], "nearest_atoms_of_the_slab": ["Cu 0.00 0.00 0.00", "Cu -1.30 -2.26 0.00", "Cu 1.31 -2.26 0.00", "Cu -2.54 -0.04 -0.01", "Cu 2.53 -0.04 -0.01", "Cu 0.00 -4.43 -0.01", "Cu -3.81 -2.24 -0.08", "Cu -1.27 2.17 -0.08", "Cu -2.54 -4.44 -0.08", "Cu 1.27 2.16 -0.08", "Cu 3.81 -2.24 -0.08", "Cu 2.54 -4.44 -0.08", "Cu -5.04 -0.05 -0.06", "Cu -3.78 2.13 -0.06", "Cu -1.26 -6.59 -0.06"]}}, "as_the_other_functionals_relaxed_it": {"rev-vdW-DF2": {"lattice_longer_by_percent": 1.3, "bond_from_its_N_to_Cu_ang": 2.29}, "vdW-DF2": {"lattice_longer_by_percent": 5.4, "binding": "No atom of it is within bonding distance of the surface, and it has no ordinary hydrogen bond.", "distance_from_its_N_to_Cu_ang": 3.4}}, "orbital_levels_from_the_vacuum_eV": {"about": "An empty level within 1.2 eV of the vacuum is left out.", "r²SCAN+rVV10": {"free_adsorbate": {"highest_filled": -7.12}}}, "runs_below": "They are those on the slab with its adsorbate, and any that ran out of memory. The references' had like inputs, and are left out with their warnings. The first steps were stopped after six on purpose, which the DFT code can call a failure.", "run_times": ["relaxations with a learned potential, and not DFT (76 atoms): 26 s on one shared H100.", "search for poses with the learned potential PET-MAD-S 1.6.0 and D3 (76 atoms): 779 s on 16 vCPUs (Intel Xeon).", "r²SCAN+rVV10 first steps from several poses in the DFT code, 3 runs (76 atoms): 543 to 1,055 s each on 8 vCPUs (AMD EPYC).", "r²SCAN+rVV10 relaxation, 3 runs (76 atoms): 138 to 642 s each on 8 vCPUs (AMD EPYC).", "r²SCAN+rVV10 single point (76 atoms): 411 s on 16 vCPUs (AMD EPYC).", "rev-vdW-DF2 relaxation (76 atoms): 143 s on 8 vCPUs (AMD EPYC).", "rev-vdW-DF2 single point (76 atoms): 112 s on 16 vCPUs (AMD EPYC).", "vdW-DF2 relaxation (76 atoms): 449 s on 8 vCPUs (Intel Xeon).", "vdW-DF2 single point (76 atoms): 138 s on 16 vCPUs (AMD EPYC)."]}